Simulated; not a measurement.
{"formula": "Y2MoO6", "space_group": "I4_1/acd", "property": "orbital make-up of the electronic states", "method": {"name": "r²SCAN, with Löwdin's projections of the states", "program": "our DFT code", "known_error": "In our tests on 61 crystals, our DFT code and VASP agreed within 0.05 eV on a centre and 1 point on a share nine times in ten, but another choice of orbitals often changes a share by 10 to 60% of itself, and typically moves a centre by 0.1 eV, or by 0.3 for an early metal's d and 0.7 for a metal's p."}, "notes": ["Our DFT code projects the states on free atoms' orbitals, made orthogonal by Löwdin's method, and our own script averages over energy, so counts and shares are approximate.", "A shell's centre is the mean energy of the middle 80% of its filled states, over all its element's atoms, and its marks are the means around their 10% and 90% points. Its count includes its share of the bonds, so a formally empty shell has one too.", "What a shell has below the lowest energy that is counted, as in the 2s bands of N, O and F, is left out, so its count can be short.", "Energies are from the valence-band top, and states are counted down to −12 eV. A shell may have gaps between its marks, so its centre is a mean and needn't be a level. Weight in a distant band can pull a mark far out, and the centre too.", "The shares of the highest filled and the lowest empty state are means over any states that are degenerate with them. Those within 0.3 eV can differ, since a flatter band nearby can outweigh that state.", "The rest of the states lies in shells that aren't named, such as most elements' outer s, or in no orbital, as between the atoms. Most metals' empty p shells aren't projected on, so their neighbours' counts and shares take in part of that weight.", "The d shell of Y is wide enough to take in part of the neighbours' states, so its weight in the filled states can be too high.", "The remaining notes are on the crystal's structure and ground state.", "The gap in r²SCAN is typically 20 to 30% too narrow, by our tests."], "caution": "The crystal's structure or ground state is in some doubt; see the notes after the results.", "structure": {"origin_choice": 2, "cell": {"a": 5.474, "c": 30.93}, "sites": [["Y", "16d", 0, 0.25, 0.0366], ["Mo", "8a", 0, 0.25, 0.375], ["O", "16e", 0.2424, 0, 0.25], ["O", "32g", 0.1738, 0.0716, 0.8377]], "relaxed_in": "r²SCAN", "starting_structure": "a guess, made by putting other elements into another crystal's structure, and relaxing or resizing it with learned potentials"}, "values": {"filled_shells": {"Y 4d": {"electrons_per_atom": 1.1, "centre_eV": -2.37, "lower_mark_eV": -4.7, "upper_mark_eV": -0.8}, "Mo 4d": {"electrons_per_atom": 3.4, "centre_eV": -4.87, "lower_mark_eV": -5.7, "upper_mark_eV": -3.1}, "O 2p": {"electrons_per_atom": 4.8, "centre_eV": -2.47, "lower_mark_eV": -5.0, "upper_mark_eV": -0.6}}, "shares_within_0.3_eV_of_the_valence_band_top_percent": {"O 2p": 92, "Y 4d": 5, "the rest": 3}, "shares_within_0.3_eV_of_the_conduction_band_bottom_percent": {"Mo 4d": 58, "O 2p": 32, "Y 4d": 5, "the rest": 5}, "shares_of_the_highest_filled_state_percent": {"O 2p": 93, "Y 4d": 5, "the rest": 2}, "shares_of_the_lowest_empty_state_percent": {"Mo 4d": 57, "O 2p": 28, "Y 4d": 7, "the rest": 7}}, "ground_state": {"method": "r²SCAN", "program": "our DFT code", "energy_above_hull_meV_per_atom": 18, "magnetic_order": "none"}, "notes_on_the_results": {"notes": ["The remaining notes are on the crystal's structure and ground state.", "The crystal lies 18 meV per atom above another structure of this formula, a measured one (COD 1533443) in space group C2/c."]}, "run_times": {"this_property": ["Our DFT code, r²SCAN single point with density of states (36 atoms, 5×5×5 k-mesh, 11×11×11 k-mesh for the density of states): 64 s on 16 vCPUs (AMD EPYC)."]}}